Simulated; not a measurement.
{"formula": "Rb2SrCdP2", "space_group": "Pmc2_1", "property": "relaxed structure and formation energy", "method": {"name": "r²SCAN+rVV10", "program": "dft"}, "notes": ["A learned potential took the relaxation's first steps, and DFT finished it. No distortion of lower symmetry was looked for, except any that an order of spins or orbitals brings, so the crystal may be unstable against one.", "The hull is built from a list of measured and predicted phases of these elements, in the same method. Most of those were relaxed by a learned potential and then loosely by DFT, which in a few left the potential's cell as it was.", "A label such as Rb1 counts that element's sites, in the structure's order.", "Our list of phases has no other structure of this formula, so none was compared."], "caution": "Some of these results are doubtful; see the notes after them.", "structure": {"cell": {"a": 4.611, "b": 9.531, "c": 7.694}, "sites": [["Rb", "2a", 0, 0.1643, 0], ["Rb", "2b", 0.5, 0.0785, 0.3162], ["Sr", "2a", 0, 0.4515, 0.3424], ["Cd", "2b", 0.5, 0.3286, 0.6783], ["P", "2a", 0, 0.1988, 0.5866], ["P", "2b", 0.5, 0.4017, 0.0477]], "relaxed_in": "r²SCAN+rVV10", "before_relaxation": {"source": "a calculated one from the Alexandria database", "space_group": "Pmc2_1", "cell": {"a": 4.65, "b": 9.75, "c": 7.87}, "sites": [["Rb", "2a", 0, 0.1692, 0], ["Rb", "2b", 0.5, 0.0888, 0.329], ["Sr", "2a", 0, 0.4517, 0.3558], ["Cd", "2b", 0.5, 0.3308, 0.6846], ["P", "2a", 0, 0.2008, 0.5939], ["P", "2b", 0.5, 0.4035, 0.0577]]}}, "values": {"formation_energy_eV_per_atom": -0.699, "energy_above_hull_meV_per_atom": 12, "cohesive_energy_eV_per_atom": 2.7, "band_gap_eV": 0.97, "gap_is_direct": true, "least_direct_gap_eV": 0.97, "density_g_per_cm3": 4.25, "volume_Å3_per_atom": 28.18, "magnetic_order": "none", "dimensions_of_bonding": 3, "is_polar": true, "nearest_neighbours_Å": {"Cd–P": 2.71, "Sr–P": 3.06, "Rb–P": 3.2}, "neighbours": {"Rb1": "4 P (1 at 3.20, 2 at 3.25 and 1 at 3.52 Å) and 2 Rb at 3.45 Å [RbP₄, with angles of 90, 92, 107 and 131°]", "Rb2": "5 P (2 at 3.31, 1 at 3.71 and 2 at 3.93 Å), 4 Rb (2 at 3.45 and 2 at 3.56 Å) and 1 Cd at 3.67 Å", "Sr": "5 P (1 at 3.06, 2 at 3.13 and 2 at 3.27 Å) and 2 Cd at 3.36 Å [1 more P at 3.87 Å]", "Cd": "4 P (2 at 2.71, 1 at 2.76 and 1 at 2.93 Å) and 2 Sr at 3.36 Å [CdP₄ tetrahedron, angles 98 to 117°]", "P1": "2 Cd at 2.71 Å (117° apart), 1 Sr at 3.06 Å and 6 Rb at 3.20 to 3.93 Å", "P2": "2 Cd at 2.76 and 2.93 Å, 4 Sr (2 at 3.13 and 2 at 3.27 Å) and 3 Rb (2 at 3.25 and 1 at 3.71 Å)"}, "shortest_distances_of_other_pairs_Å": {"Rb–Sr": 3.8, "Sr–Sr": 3.96}, "lowest_mixture_of_other_formulas": [{"formula": "Rb4CdP2", "space_group": "R-3m", "share_of_atoms": 0.583, "formation_energy_eV_per_atom": -0.434, "structure_is_by_analogy": true}, {"formula": "Sr2CdP2", "space_group": "Cmc2_1", "share_of_atoms": 0.417, "formation_energy_eV_per_atom": -1.1, "structure_is_by_analogy": true}], "energy_above_that_mixture_meV_per_atom": 12}, "notes_on_the_results": {"notes": ["Through its 5 P, Sr shares edges with 4 Sr and 4 Cd, and corners with 4 Sr (Sr–P–Sr 144°) and 2 Cd. Through its 4 P, Cd shares edges with 4 Sr, and corners with 2 Sr and 4 Cd (Cd–P–Cd 117 to 125°). That count leaves out Rb.", "The formation energy is relative to bcc Rb, fcc Sr (ferromagnetic in r²SCAN+rVV10, unlike the real metal; the moments lower that metal by about 8 meV per Sr atom), hcp Cd and black P (measured enthalpies usually start from red P or else from white P, which lies higher).", "No moments survive from a start with parallel spins.", "The band gap is direct, at Γ.", "At its size, the gap in r²SCAN+rVV10 is typically 20 to 40% too narrow, by our tests, and can be under half the real one."], "on_the_method": {"known_error": "On compounds with a large volume per atom in our tests, it missed measured formation enthalpies by 0.06 eV per atom and volumes by 1.7% on average. Its competing phases and elements may have used any of our builds. Put on one zero, their energies agreed within 0.13 meV per atom in nine of ten, but about one magnetic run in fifty ended in another state."}}, "run_times": {"relaxation_and_ground_state": ["The learned potential PET-MAD, first guess at the structure, which DFT may not use (12 atoms): 16 s on 4 vCPUs (AMD EPYC).", "r²SCAN+rVV10 single point, 3 runs (12 atoms): from 34 s (108 k-points) to 56 s (128 k-points) on 4 vCPUs (Intel Xeon), summing to 2.2 min.", "r²SCAN+rVV10 relaxation (12 atoms, 60 k-points, 6 steps): 7 s on 16 vCPUs (AMD EPYC).", "r²SCAN+rVV10 single point with band energies (12 atoms, 72 k-points, bands at 87 k-points): 25 s on 16 vCPUs (Intel Xeon).", "r²SCAN+rVV10 single point with band energies (12 atoms, 72 k-points, bands at 8 k-points): 46 s on 4 vCPUs (Intel Xeon).", "Together these used 22 vCPU-minutes."]}}